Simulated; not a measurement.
{"formula": "LaCuSn", "space_group": "P6_3/mmc", "property": "electron–phonon coupling and superconductivity", "method": {"name": "Harmonic phonons and their coupling to the electrons by linear response in r²SCAN, without spin–orbit coupling, and then the isotropic Eliashberg equations, with an assumed μ* of 0.13, the conventional value (arXiv:cond-mat/9604124), which we take at the phonons' root mean square energy", "program": "dft", "known_error": "In our tests on 39 superconductors it gave 0.3 to 5.5 times the measured transition temperature, and typically 1.3 times, on 20 its λ was typically 1.5 times the value inferred from experiment, and a few metals that hardly superconduct, or don't, got transitions of up to 12 K."}, "notes": ["The mesh of phonons stands for a supercell 14 Å wide. The electrons' smearing of 0.4 eV, with which the phonons were calculated, can hide a weak charge-density wave. For the sums over the Fermi surface, the phonons and their coupling were interpolated onto a much denser mesh.", "A transition temperature of zero means that none was found down to 0.1 K."], "caution": "Some of these results are doubtful; see the notes after them.", "values": {"electron_phonon_coupling_lambda": 0.11, "lambda_by_the_element_that_moves": {"La": 0.04, "Cu": 0.03, "Sn": 0.03}, "three_lowest_branches_share_of_lambda_percent": 18, "most_strongly_coupled_share_of_the_zone_that_gives_half_of_lambda_percent": 15, "superconducting_temperature_K": 0.0, "superconducting_temperature_at_other_mu_star_K": {"0.10": 0, "0.16": 0}, "superconducting_temperature_anisotropic_K": 0.0, "sommerfeld_coefficient_with_phonon_enhancement_mJ_per_K2_per_mol_of_formula_units": 1.2, "states_of_both_spins_at_fermi_level_per_eV_per_atom": 0.16, "plasma_energy_eV": 2.0, "root_mean_square_fermi_speed_1e6_m_per_s": 0.49, "coupling_weighted_logarithmic_mean_phonon_energy_meV": 11, "coupling_weighted_root_mean_square_phonon_energy_meV": 13, "lambda_times_mean_square_phonon_energy_meV2": 19, "phonon_energy_below_which_half_of_lambda_lies_meV": 11, "highest_phonon_energy_meV": 24}, "structure": {"cell": {"a": 4.559, "c": 8.394}, "sites": [["La", "2a", 0, 0, 0], ["Cu", "2c", "1/3", "2/3", 0.25], ["Sn", "2d", "1/3", "2/3", 0.75]], "relaxed_in": "r²SCAN", "starting_structure": "a calculated one from the Materials Project"}, "ground_state": {"method": "r²SCAN", "program": "dft", "energy_above_hull_meV_per_atom": 0, "magnetic_order": "none"}, "notes_on_the_results": {"notes": ["A separate calculation in PBEsol, with spin–orbit coupling, found an imaginary harmonic phonon, of 6.8i meV. So the crystal may distort, or its softest phonons may depend much on the method or the meshes, and these values may be well off.", "The density of states is averaged over much less than 0.1 eV, and a mean over that range differs from it.", "With an eighth of the points on the mesh for the Fermi surface, λ comes out within 1%. The density of states on the mesh for the Fermi surface is 4% below the converged one, so λ is probably about as much too low. The figure that is given for the states at the Fermi level is the converged one, and not the mesh's. The phonons' own mesh wasn't refined. At q = (0.5, 0, 0) and q = (0.5, 0, 0.5) in the reciprocal axes of the cell that is given, where a distortion would double the primitive cell, the phonons are merely interpolated, so an instability there could be missed.", "The remaining notes are on the crystal's structure and ground state.", "Learned potentials relaxed some other structures of this formula and put them higher, and DFT didn't calculate them, so one may still be lower."]}, "run_times": {"this_property": ["r²SCAN single point, 2 runs (6 atoms): 4 s (75 k-points) and 10 s (726 k-points) on 4 vCPUs (AMD EPYC).", "r²SCAN relaxation (6 atoms, 320 k-points, 2 steps): 9 s on 4 vCPUs (AMD EPYC).", "r²SCAN DFPT electron–phonon coupling with its ground state, Boltzmann resistivity and Eliashberg equations (6 atoms, 144 k-points, 18-point q-mesh, 3,888-point fine k- and q-mesh): 40 min on 16 vCPUs (AMD EPYC).", "Together these used 11 vCPU-hours."]}}